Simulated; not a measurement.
{"formula": "Sr2RhIr", "space_group": "Cm", "property": "orbital make-up of the electronic states", "method": {"name": "r²SCAN+rVV10, with Löwdin's projections of the states", "program": "our DFT code", "known_error": "In our tests on 61 crystals, our DFT code and VASP agreed within 0.05 eV on a centre and 1 point on a share nine times in ten, but another choice of orbitals often changes a share by 10 to 60% of itself, and typically moves a centre by 0.1 eV, or by 0.3 for an early metal's d and 0.7 for a metal's p."}, "notes": ["Our DFT code projects the states on free atoms' orbitals, made orthogonal by Löwdin's method, and our own script averages over energy, so counts and shares are approximate.", "A shell's centre is the mean energy of the middle 80% of its filled states, over all its element's atoms, and its marks are the means around their 10% and 90% points. Its count includes its share of the bonds, so a formally empty shell has one too.", "Energies are from the Fermi level, and states are counted down to −12 eV. A shell may have gaps between its marks, so its centre is a mean and needn't be a level. Weight in a distant band can pull a mark far out, and the centre too.", "Densities of states are of both spins, and are converged to about 5%, except beside narrow peaks and in dips. Those at the Fermi level are averaged over about 0.1 eV, so beside a steep edge they take in its tail.", "The rest of the states lies in shells that aren't named, such as most elements' outer s, or in no orbital, as between the atoms. Most metals' empty p shells aren't projected on, so their neighbours' counts and shares take in part of that weight.", "The empty d shell of Sr is projected on for the shares, and not for the counts.", "The d shell of Sr is wide enough to take in part of the neighbours' states, so its weight at the Fermi level can be too high.", "These states are calculated without spin–orbit coupling, which would split Ir 5d.", "The remaining notes are on the crystal's structure and ground state.", "The magnetic orders were compared without spin–orbit coupling, which is strong on Rh and Ir, and can change which is lowest.", "r²SCAN+rVV10 can give a metal moments that are too large, or that the real one lacks, and can choose the wrong order."], "caution": "The crystal's structure or ground state is in some doubt; see the notes after the results.", "structure": {"cell": {"a": 7.513, "b": 4.271, "c": 8.501, "beta": 106.82}, "sites": [["Sr", "2a", 0, 0, 0], ["Sr", "2a", 0.1623, 0, 0.4961], ["Rh", "2a", 0.4181, 0, 0.2477], ["Ir", "2a", 0.7441, 0, 0.2484]], "relaxed_in": "r²SCAN+rVV10", "starting_structure": "a calculated one from the Alexandria database"}, "values": {"filled_shells": {"Rh 4d": {"electrons_per_atom": 8.4, "centre_eV": -2.67, "lower_mark_eV": -4.4, "upper_mark_eV": -0.7}, "Ir 5d": {"electrons_per_atom": 8.2, "centre_eV": -2.56, "lower_mark_eV": -4.2, "upper_mark_eV": -0.7}}, "states_at_the_fermi_level_per_eV_per_atom": 0.78, "mean_states_per_eV_per_atom_in_ranges_from_the_fermi_level": {"−1.5 to 0 eV": 1.03, "−0.3 to 0 eV": 0.79, "0 to 0.3 eV": 0.82, "0 to 1.5 eV": 0.68}, "shares_at_the_fermi_level_percent": {"Sr 4d": 30, "Ir 5d": 27, "Rh 4d": 24, "the rest": 18}, "states_at_the_fermi_level_per_eV_per_atom_of_its_element": {"Sr 4d": 0.46, "Rh 4d": 0.76, "Ir 5d": 0.85}}, "ground_state": {"method": "r²SCAN+rVV10", "program": "our DFT code", "energy_above_hull_meV_per_atom": 59, "magnetic_order": "antiferromagnetic", "kind_of_order_is_decided_in_this_method": false}, "notes_on_the_results": {"notes": ["Within 1.5 eV of the Fermi level the density of states, per eV and atom and averaged over about 0.1 eV, is highest (1.50) at −1.45 eV. Within 1.5 eV of the Fermi level it is lowest (0.37) at +0.80 eV.", "The remaining notes are on the crystal's structure and ground state.", "The crystal's structure is within 0.1 Å of space group R3m.", "The magnetic order is undecided, since the lowest states are too close to rank with confidence."]}, "run_times": {"this_property": ["Our DFT code, r²SCAN+rVV10 single point with density of states, 2 runs (8 atoms, 10×10×10 k-mesh, 18×18×18 k-mesh for the density of states, spin-polarised): 12 to 13 min each on 16 vCPUs (AMD EPYC).", "Of these, the runs added for the analysis of the shells (methods run: r²SCAN+rVV10) used 3.1 vCPU-hours.", "Of these, the runs added for the analysis of the Fermi level (methods run: r²SCAN+rVV10) used 3.4 vCPU-hours.", "A calculation may also rest on runs that weren't added for it."]}}